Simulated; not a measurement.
{"formula": "Ca28Ga11", "space_group": "Imm2", "property": "magnetic moments under pressure", "method": {"name": "r²SCAN, from cells of slightly less and more volume with the shape and atoms relaxed, at 0 K", "program": "dft", "known_error": "In our tests of r²SCAN on three strongly magnetic metals, the net moment's fall with pressure was within 12% of the measured one in two of them, but three times too small in YFe₂, and in 29 crystals whose d ln m/d ln V was 1 or more, another meta-GGA found no magnetic order in half, and typically differed by a factor of two in the rest."}, "caution": "The crystal's structure or ground state is in some doubt; see the notes after the results.", "structure": {"cell": {"a": 5.285, "b": 61.125, "c": 7.4}, "sites": [["Ca", "2a", 0, 0, 0], ["Ca", "2b", 0, 0.5, 0.1863], ["Ca", "4d", 0, 0.0434, 0.6151], ["Ca", "4d", 0, 0.0597, 0.0693], ["Ca", "4d", 0, 0.1174, 0.7683], ["Ca", "4d", 0, 0.137, 0.2132], ["Ca", "4d", 0, 0.1759, 0.8311], ["Ca", "4d", 0, 0.224, 0.2207], ["Ca", "4d", 0, 0.2379, 0.756], ["Ca", "4d", 0, 0.2941, 0.0771], ["Ca", "4d", 0, 0.3177, 0.6462], ["Ca", "4d", 0, 0.3528, 0.0339], ["Ca", "4d", 0, 0.4034, 0.6569], ["Ca", "4d", 0, 0.4172, 0.1283], ["Ca", "4d", 0, 0.4704, 0.7802], ["Ga", "2a", 0, 0, 0.4082], ["Ga", "4d", 0, 0.0908, 0.4034], ["Ga", "4d", 0, 0.18, 0.4236], ["Ga", "4d", 0, 0.273, 0.4595], ["Ga", "4d", 0, 0.3605, 0.4389], ["Ga", "4d", 0, 0.4567, 0.3837]], "relaxed_in": "r²SCAN", "starting_structure": "a calculated one from the Materials Project"}, "values": {"log_moment_slope_with_log_volume": null, "hydrostatic_bulk_modulus_GPa": 29.0}, "ground_state": {"method": "r²SCAN", "program": "dft", "energy_above_hull_meV_per_atom": 0, "magnetic_order": "ferromagnetic", "kind_of_order_is_decided_in_this_method": false}, "notes_on_the_results": {"notes": ["With 2% less and more volume (steps of 0.02 in ln V), and the shape and atoms relaxed, in the same magnetic order, the pressure changes by +0.60 and −0.56 GPa, which is a bulk modulus of 29.0 GPa. Each 1% of volume changes a by 0.27%, b by 0.42% and c by 0.30%.", "The moments are too weak for a slope, at 0.000 μB per atom. From the squeezed cell to the stretched one, the integral of the spin density's size is 0.000, 0.000 and 0.000 μB per atom.", "The remaining notes are on the crystal's structure and ground state.", "The magnetic order is undecided, since no order with opposed spins was tried. DFT often gives a metal weak moments that the real one lacks, so this one's may not be real."]}, "run_times": {"this_property": ["r²SCAN relaxation in a fixed cell, 12 runs (39 atoms, 120 k-points, spin-polarised): from 26 min (2 steps) to 69 min (4 steps) on 16 vCPUs (AMD EPYC), summing to 11 h."]}}